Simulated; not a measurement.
{"formula": "C2H8AuClN4S2", "space_group": "C2/c", "property": "spin–orbit splittings at the band edges", "method": {"name": "r²SCAN with spin–orbit coupling", "program": "dft", "known_error": "In our tests on 11 semiconductors with no atom heavier than tellurium, r²SCAN's split-off energies were typically 5% under the measured ones (in Carrier and Wei, arXiv:cond-mat/0403409), while its gaps are usually too narrow, and its spin splittings have had only one test against measurement (Sakano et al., arXiv:1205.3005)."}, "notes": ["The bands, and so the gap, were made self-consistent with spin–orbit coupling, with no atom moved.", "The crystal has an inversion, which with time reversal keeps every level twofold, so no band's spins are split.", "Coordinates of k are in the reciprocal axes of the conventional cell.", "The remaining notes are on the crystal's structure and ground state.", "In a crystal of molecules, the gap in r²SCAN+rVV10 was typically 35 to 45% narrower than by G₀W₀ in our tests.", "With spin–orbit coupling a gap in r²SCAN+rVV10 is usually too narrow, so it needn't be nearer the real one than the gap without."], "caution": "Some of these results are doubtful; see the notes after them.", "values": {"r²SCAN_gap_without_the_coupling_eV": 3.29, "r²SCAN_gap_with_the_coupling_eV": 3.08, "valence_top_at": "Γ", "conduction_bottom_at": "zone-boundary point k = (0, 1, 0)", "valence_spin_splitting_meV": 0, "valence_spin_splitting_coefficient_α_eV_Å": 0, "conduction_spin_splitting_meV": 0, "conduction_spin_splitting_coefficient_α_eV_Å": 0}, "structure": {"cell": {"a": 8.445, "b": 15.812, "c": 6.573, "beta": 100.18}, "sites": [["Au", "4a", 0, 0, 0], ["C", "8f", 0.2518, 0.3618, 0.2778], ["N", "8f", 0.1766, 0.4304, 0.1943], ["N", "8f", 0.2059, 0.2867, 0.1987], ["H", "8f", 0.0984, 0.4248, 0.0575], ["H", "8f", 0.1138, 0.2817, 0.0772], ["H", "8f", 0.2071, 0.4883, 0.2525], ["H", "8f", 0.229, 0.2656, 0.7524], ["S", "8f", 0.0969, 0.1355, 0.5085], ["Cl", "4e", 0, 0.6331, 0.25]], "relaxed_in": "r²SCAN+rVV10", "starting_structure": "a measured one from the Crystallography Open Database"}, "ground_state": {"method": "r²SCAN+rVV10", "program": "dft", "energy_above_hull_meV_per_atom": 54, "magnetic_order": "none"}, "notes_on_the_results": {"notes": ["Without the coupling, the valence edge at Γ has three levels within 567 meV. With it, the second pair of levels there lies 262 meV lower than the first, and the third 691 meV lower. The closest fit to one threefold level has a split-off energy of 333 meV. That doesn't count as a value, since levels so far apart may be unrelated, and fit by chance.", "Without the coupling, the conduction edge isn't a threefold level that lies clear of the other bands, so it gets no split-off energy.", "The remaining notes are on the crystal's structure and ground state.", "Its cell's c ends 8% shorter than in the measured structure from which it began. The calculation leaves out thermal and zero-point expansion."]}, "run_times": {"this_property": ["r²SCAN single point (36 atoms, 24 k-points): 18 s on 4 vCPUs (Intel Xeon).", "r²SCAN single point (36 atoms, 96 k-points): 11 s on 16 vCPUs (Intel Xeon).", "r²SCAN single point with band energies, 2 runs (36 atoms, 24 k-points): 9 s (bands at 26 k-points) and 42 s (bands at 80 k-points) on 16 vCPUs.", "r²SCAN+SOC single point with band energies (36 atoms, 24 k-points, with a search for the band edges over many further k-points): 24 s on 16 vCPUs (Intel Xeon).", "Together these used 24 vCPU-minutes."]}}